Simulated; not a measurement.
{"formula": "Mn2Pd6Cu", "space_group": "Fmmm", "property": "magnetic ground state among collinear orders", "method": {"name": "r²SCAN", "program": "dft", "known_error": "On metals of V to Ni other than oxides and halides in our tests, it told rightly whether a magnet has a net moment or is an antiferromagnet in 82 of 96, made strong magnets' net moments 14% too large on average, and gave moments to 13 of 22 that have no magnetic order. Its competing phases and elements may have used any of our builds. Put on one zero, their energies agreed within 0.13 meV per atom in nine of ten, but about one magnetic run in fifty ended in another state."}, "notes": ["The moments are spins alone, and a site's is that within a sphere whose radius is about 0.4 of its atom's shortest bond.", "A label such as Pd2 counts that element's sites, in the structure's order.", "Plain r²SCAN's moments in the antiferromagnetic metals that we tested were about right where the measured ones are large, but 1 to 2 μB too high where those are about 2 μB or less. Plain r²SCAN also gives moments, small or large, to many metals that have no magnetic order."], "caution": "Some of these results are doubtful; see the notes after them.", "values": {"magnetic_order": "antiferromagnetic", "kind_of_order_is_decided_in_this_method": true, "net_moment_μB_per_formula_unit": 0.0, "site_moments_μB": {"Mn": [4.05, -4.05], "Pd2": [0.03, -0.03]}, "list_of_orders": [{"order": "the ground state's order (spins opposed in all of the Mn–Mn pairs at 2.92 Å, all at 3.82 Å and none at 5.85 Å)", "energy_meV_per_magnetic_atom": -71}, {"order": "spins opposed in all of the Mn–Mn pairs at 2.92 Å, none at 3.82 Å and all at 5.85 Å", "energy_meV_per_magnetic_atom": -54}, {"order": "spins opposed in all of the Mn–Mn pairs at 2.92 Å, none at 3.82 Å and none at 5.85 Å", "energy_meV_per_magnetic_atom": -43}, {"order": "spins opposed in all of the Mn–Mn pairs at 2.92 Å, all at 3.82 Å and all at 5.85 Å", "energy_meV_per_magnetic_atom": -36}, {"order": "parallel spins", "energy_meV_per_magnetic_atom": 0}]}, "structure": {"cell": {"a": 3.991, "b": 10.982, "c": 11.864}, "sites": [["Mn", "8i", 0, 0, 0.3369], ["Pd", "8h", 0, 0.3405, 0], ["Pd", "16m", 0, 0.1593, 0.1664], ["Cu", "4a", 0, 0, 0]], "relaxed_in": "r²SCAN", "starting_structure": "a calculated one from the Alexandria database"}, "ground_state": {"method": "r²SCAN", "program": "dft", "energy_above_hull_meV_per_atom": 12}, "notes_on_the_results": {"notes": ["By their coarse meshes of k-points, the list's energies can be several meV off.", "Another structure of this formula, one from Alexandria in space group P4_2/mnm, lies 9 meV per atom below the crystal.", "Spins are opposed in all of the Mn–Mn pairs at 2.87 Å and in all at 3.87 Å. The spins form alternating (001) layers, 2.1 to 3.9 Å apart.", "This is the lowest state found from ten collinear starts. The list's distances and energies, per Mn, are from rougher runs with fewer k-points, on the structure relaxed from parallel spins. With the two compared states relaxed and with the full k-points, this state lies 70 meV per Mn below parallel spins. The list leaves out further states, from −26 up."]}}